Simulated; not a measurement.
{"formula": "Ba3Mg2Ag7", "space_group": "R-3m", "property": "electric field gradients and quadrupole couplings", "method": {"name": "r²SCAN", "program": "dft", "known_error": "In our tests on 74 crystals, 83 quadrupole couplings of various elements lay typically 10% from the measured ones, and within 25% four times in five, though small ones can be far off."}, "notes": ["The gradients are for atoms at rest. Vzz is the tensor's principal value of largest size. A coupling is the size of eQVzz/h, for the isotope's tabulated quadrupole moment Q (Stone, IAEA, INDC(NDS)-0833, 2021). A site's number counts its element's sites in the structure's order."], "caution": "Some of these results are doubtful; see the notes after them.", "structure": {"cell": {"a": 6.126, "c": 27.73}, "sites": [["Ba", "3a", 0, 0, 0], ["Ba", "6c", 0, 0, 0.1447], ["Mg", "6c", 0, 0, 0.3291], ["Ag", "3b", 0, 0, 0.5], ["Ag", "18h", 0.1601, 0.8399, 0.4132]], "relaxed_in": "r²SCAN", "starting_structure": "a calculated one from the Alexandria database"}, "values": {"sites": {"Ba1": {"Vzz_1e21_V_per_m2": 7.24, "asymmetry": 0.0, "isotope": "137Ba", "quadrupole_coupling_size_MHz": 41.3, "highest_NQR_line_MHz": 20.6}, "Ba2": {"Vzz_1e21_V_per_m2": -2.26, "asymmetry": 0.0, "isotope": "137Ba", "quadrupole_coupling_size_MHz": 12.9, "highest_NQR_line_MHz": 6.46}, "Mg": {"Vzz_1e21_V_per_m2": -0.88, "asymmetry": 0.0, "Vzz_axis": "along c", "isotope": "25Mg", "quadrupole_coupling_size_MHz": 4.23, "highest_NQR_line_MHz": 1.27}, "Ag1": {"Vzz_1e21_V_per_m2": -9.83, "asymmetry": 0.0}, "Ag2": {"Vzz_1e21_V_per_m2": -5.26, "asymmetry": 0.4}}}, "ground_state": {"method": "r²SCAN", "program": "dft", "energy_above_hull_meV_per_atom": 71, "magnetic_order": "none"}, "notes_on_the_results": {"notes": ["At Ba1, Ba2, Ag1 and Ag2, a coarser mesh of k-points may change the gradient by up to a quarter, or by 0.04 × 10²¹ V/m² where it is small."]}, "run_times": {"this_property": ["r²SCAN single point with electric field gradients (12 atoms, 864 k-points): 16 s on 16 vCPUs (AMD EPYC).", "r²SCAN single point with electric field gradients (12 atoms, 320 k-points): 26 s on 4 vCPUs (AMD EPYC).", "Together these used 6.0 vCPU-minutes."]}}